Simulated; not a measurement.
{"formula": "Zn3Co3(AsO4)4", "space_group": "P2_1/c", "property": "refractive index and optical absorption", "method": {"name": "r²SCAN+U by independent particles, moved to HSE06's gap, without excitons, local fields, phonons or spin–orbit coupling", "program": "dft", "known_error": "We have no test on magnets, and in our tests on 54 other crystals with direct gaps over 1.2 eV, it missed the refractive index measured below the gap by 3% on average."}, "notes": ["In a magnet one shift for all transitions is crude, and those within an ion's own shell, which colour many such crystals, are missing.", "The onsets share the error of HSE06's gap. In our tests on 44 magnetic insulators of 3d metals, HSE06 missed the measured gap, mostly an edge of absorption, by 0.7 eV on average, and was usually too wide.", "The remaining notes are on the crystal's structure and ground state.", "In our tests on oxides, the gap in r²SCAN with a U missed measured ones by 0.5 eV on average, and was about as often too wide as too narrow.", "r²SCAN+U can choose the wrong magnetic order, or give one to a crystal that really has none."], "structure": {"cell": {"a": 8.401, "b": 5.209, "c": 15.549, "beta": 109.73}, "sites": [["Zn", "2a", 0, 0, 0], ["Zn", "4e", 0.2755, 0.0784, 0.2741], ["Co", "2d", 0.5, 0, 0.5], ["Co", "4e", 0.2246, 0.534, 0.3795], ["As", "4e", 0.0376, -0.0058, 0.6454], ["As", "4e", 0.4189, 0.53, 0.6062], ["O", "4e", 0.0066, 0.6737, 0.6256], ["O", "4e", 0.0934, 0.1712, 0.5715], ["O", "4e", 0.1487, 0.598, 0.8436], ["O", "4e", 0.1895, 0.0632, 0.7483], ["O", "4e", 0.2503, 0.5932, 0.5124], ["O", "4e", 0.3887, 0.5855, 0.704], ["O", "4e", 0.426, 0.2498, 0.8967], ["O", "4e", 0.4755, 0.7599, 0.9024]], "relaxed_in": "r²SCAN+U (U = 2.3 eV on Co)", "starting_structure": "a calculated one from the Materials Project"}, "values": {"refractive_index_at_long_wavelengths": 1.83, "electronic_permittivity": 3.37, "refractive_index_at_589_nm": 1.87, "refractive_index_at_589_nm_by_polarisation": {"perpendicular to the bc plane": 1.84, "along b": 1.88, "along c": 1.88}, "birefringence_at_long_wavelengths": 0.04, "birefringence_at_589_nm": 0.043, "abbe_number": 35, "onset_of_direct_absorption_at_1_per_μm_eV": 4.3, "onset_above_band_gap_eV": 0.59, "onset_of_direct_absorption_at_10_per_μm_eV": 5.2, "direct_absorption_at_589_nm_per_μm": 0, "efficiency_of_an_ideal_solar_cell_0.5_μm_thick_by_direct_absorption_percent": 0.0}, "ground_state": {"method": "r²SCAN+U", "program": "dft", "energy_above_hull_meV_per_atom": 37, "magnetic_order": "antiferromagnetic"}, "notes_on_the_results": {"notes": ["Every transition is moved up by 0.95 eV, which makes the least direct gap 3.72 eV, as in HSE06. That is also its band gap.", "The transition across r²SCAN+U's least direct gap is forbidden or nearly so: its Kane energy 2|p|²/m is under 0.01 eV. The first transition at that point whose mean Kane energy is 1 eV or more lies 1.58 eV higher.", "Direct absorption that is under 1 per μm, but can still matter in a thick piece, begins at the least direct gap of 3.72 eV.", "Some polarisation reaches 1 per μm at 4.26 eV, and at 4.53 eV all of them do, a spread of 0.27 eV. The first polarisation lies along b and the last at 25° from a, 90° apart.", "Up to 11 eV, the mean ε₂, smoothed by 0.1 eV, has a peak of 2.4 at 7.2 eV."]}, "run_times": {"this_property": ["HSE06 single point with band energies (104 atoms, 4 k-points, bands at 1 k-point, spin-polarised): 7.4 min on 32 vCPUs (Intel Xeon).", "r²SCAN+U single point with independent-particle optics (104 atoms, 36 k-points, 830 bands, k·p interpolation between the k-points, spin-polarised): 15 min on 32 vCPUs (Intel Xeon).", "r²SCAN+U single point with independent-particle optics (104 atoms, 36 k-points, 1 k-point for the optics, 214 empty bands, spin-polarised): 78 min on 16 vCPUs (Intel Xeon).", "Together these used 33 vCPU-hours."]}}